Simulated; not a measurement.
{"formula": "Li2In2GeSe6", "space_group": "Cc", "property": "the gap and the moments in HISS, a hybrid with two range separations", "method": {"name": "a middle-range hybrid, starting from the crystal as relaxed in r²SCAN+rVV10", "program": "dft", "run_in": "HISS", "in_general": "HISS has exact exchange only at middle range (Lucero et al., 2012). Spin–orbit coupling and zero-point motion are left out. Allowing for those, in our tests it usually beat HSE06 in main-group semiconductors above 1.5 eV (tetrahedral ones mostly within 0.3), copper and silver halides, and wide-gap ionic crystals, though there it stays too narrow. Narrower gaps were too wide, and transition-metal oxides' by up to 3 eV. The DFT code gives the levels and the moments, and our own scripts find the band edges among them.", "caveats": ["The authors of HISS fitted its three parameters partly to the band gaps of a small set of solids, and this crystal may have been among them."]}, "notes": ["The DFT code calculated the crystal as relaxed in r²SCAN+rVV10, with no atom moved, in HISS, which has exact exchange only at middle range, on PBE: at most 36%, where two electrons are 0.8 Å apart, and none where they meet or are far apart."], "values": {"band_gap_by_HISS_in_eV": 2.48, "excess_of_the_least_direct_gap_over_the_band_gap_by_HISS_in_eV": 0}, "structure": {"cell": {"a": 12.762, "b": 7.449, "c": 12.694, "beta": 110.04}, "sites": [["Li", "4a", 0, 0.1005, 0], ["Li", "4a", 0.211, 0.2947, 0.6676], ["In", "4a", 0.0234, 0.4068, 0.3142], ["In", "4a", 0.3458, 0.0702, 0.0102], ["Ge", "4a", 0.275, 0.2336, 0.2517], ["Se", "4a", 0.0182, 0.2549, 0.4971], ["Se", "4a", 0.1965, 0.2623, 0.0577], ["Se", "4a", 0.2031, 0.9775, 0.3061], ["Se", "4a", 0.2299, 0.4859, 0.3371], ["Se", "4a", 0.3972, 0.2301, 0.6235], ["Se", "4a", 0.4684, 0.2491, 0.3031]], "relaxed_in": "r²SCAN+rVV10", "starting_structure": "a measured one from the Crystallography Open Database"}, "notes_on_the_results": {"notes": ["Band gap (HISS): 2.48 eV, direct, at Γ. r²SCAN+rVV10's own gap is 1.63 eV, and direct."]}, "run_times": {"this_calculation": ["HISS single point with band energies (22 atoms, 18 k-points, bands at 4 k-points): 3.0 min on 32 vCPUs (AMD EPYC)."]}}